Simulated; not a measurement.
{"step": "CHCHCHCCH* → CHCHCH* + CHC*", "face": "IrSi(011)", "about": "Part of a network of reactions for the thermal atomic layer deposition of IrSi on itself. The slab was cut from the crystal at rev-vdW-DF2's lattice (a = 5.556, b = 3.295, c = 6.265 Å), and is 7.4 Å thick, with its lowest 50% of atoms held and Si outermost. In rev-vdW-DF2 it had the lowest surface energy, by only 1 to 3%, of 38 endings of 9 low-index faces that aren't polar, each in its smallest cell, at chemical potentials midway between those of the film's equilibria with its two neighbouring solids. In rev-vdW-DF2's tests of this slab with Cl, CO and an adatom, a finer k-mesh than the energies' moved an energy of adsorption by up to 0.03 eV (1.6%), and more held layers by 0.07 eV (4.1%), where the percentages are of those energies' mean size.", "method": "Plane-wave PAW DFT in our DFT code. rev-vdW-DF2 made the structures and vibrations, from starts that learned potentials proposed, and r²SCAN+rVV10, optB88-vdW and RPBE are single points on those structures. optB88-vdW is close kin to rev-vdW-DF2, so their agreement shows little, and RPBE has no dispersion, so it binds large fragments too weakly. A star marks what is adsorbed. Each fragment is alone in its cell on a clean face, where a film that grows is crowded and rough. Energies are electronic, with no zero-point energy unless they say so. The slab is Ir48Si48, with its lowest 48 atoms held, in a cell of 1.57 nm² by 25 Å, with a dipole correction. Its k-mesh is 2×2 shifted for structures and 2×2 shifted for energies, which are extrapolated from a Gaussian smearing of 0.2 eV. Each energy had a search for lower electronic states. rev-vdW-DF2's also tested for a magnet, and the other methods have spin only where it found one. Wavenumbers are with the slab held still, so by the reduced mass the stretch of a bond to one of its atoms is too low, by up to about half where that atom is much the lighter. Reactants and products are each at their lowest found, and apart, from runs that aren't among those timed here. Atoms count as bonded within 1.22 times the sum of their covalent radii plus 0.1 Å, and hollows of different stacking aren't told apart.", "search": "The learned potential PET-MAD began 18 scans and 40 guesses with the bonds half made, and refined the lowest, which it also tried at 24 other places. Another learned potential climbed from 32 copies of the lowest tops. DFT tried 3 of the lowest paths, and a lower one may exist. Moves between sites and conformers are taken to be faster than the step. One calculator jumped between all these structures, which is the likely cause of any warning on its trajectory's energy.", "known_errors": ["Against 15 barriers of small molecules on Ru, Rh, Ir and NiAl, derived from measurements (three are those of functionals that match molecular beams, one of them RPBE), the mean absolute error was 0.41 eV (46% of the mean size) in rev-vdW-DF2, 0.50 (55%) in r²SCAN+rVV10, 0.35 (39%) in optB88-vdW and 0.16 (18%) in RPBE. On average rev-vdW-DF2 put the 7 from the gas 0.56 eV (77%) too low, the 5 splittings on the surface 0.29 eV (31%) too low and the 3 recombinations 0.28 eV (22%) too high. In rev-vdW-DF2, 29 differences between them of over 0.2 eV (0.87 on average) were 58% off, and 86% had the right sign. So rev-vdW-DF2 missed our pass mark (0.2 eV and 25%, with differences under 50% off and 85% right in sign). RPBE met it. Trends between faces are barely tested. No measured case had a halogen, a precursor or a large ligand, or was on Mo or a silicide.", "A random 162 steps were searched again on PET-MAD alone, about three times as hard and from another seed. In rev-vdW-DF2 its top was over 0.1 eV lower (about 14% of a typical barrier) in 24, and that much higher in 11. Only 10 of the lower ones were converged saddles that lead to the products, and those were at most 0.5 eV lower.", "As a test of the program alone, VASP made r²SCAN+rVV10 single points on the same structures for 1099 steps of smaller fragments without spin. Its barriers differed from our DFT code's by a mean 0.004 eV (0.6% of their mean size), and by at most 0.03."], "outcome": "The top is a saddle that was converged on DFT's forces, with a negative curvature along its mode. DFT relaxations from its two sides gave the structures before and after it. Those could stop at 0.05 eV/Å, so either may be a shelf and no true minimum.", "top_above_the_reactants_eV": {"rev-vdW-DF2": 1.32, "r²SCAN+rVV10": 1.37, "optB88-vdW": 1.32, "RPBE": 1.31, "range": "0.06 eV, 5% of their mean size (0.05 eV without RPBE)"}, "reaction_energy_eV": {"rev-vdW-DF2": 0.38, "r²SCAN+rVV10": 0.11, "optB88-vdW": 0.49, "RPBE": 0.3, "range": "0.38 eV, 119% of their mean size (0.38 eV without RPBE)", "signs": "agree"}, "rates": {"about": "By transition-state theory, at kT/h over the highest in free energy of the top and the two sides, with no tunnelling, diffusion or count of equivalent paths. Where two fragments meet, a constant is per site, and is to be multiplied by both coverages. The adsorbate's atoms vibrate harmonically on a rigid slab, with imaginary modes and those under 50 cm⁻¹ raised to that, which understates the entropy of what is loosely bound.", "°C": [200, 300, 400], "forward": {"rev-vdW-DF2_zero_point_change_to_the_top_eV": -0.1, "rev-vdW-DF2_prefactor_over_the_top_at_300_°C_per_s": "2.0e+13", "log10_rate_constant_per_s": {"rev-vdW-DF2": [0.2, 2.6, 4.2], "r²SCAN+rVV10": [-0.3, 2.1, 3.9], "optB88-vdW": [0.2, 2.6, 4.3], "RPBE": [0.3, 2.7, 4.3], "range": [0.6, 0.6, 0.4], "range_without_RPBE": [0.5, 0.5, 0.4]}}, "backward": {"rev-vdW-DF2_zero_point_change_to_the_top_eV": -0.05, "rev-vdW-DF2_prefactor_over_the_top_at_300_°C_per_s": "1.5e+13", "log10_rate_constant_per_s": {"rev-vdW-DF2": [3.6, 5.4, 6.6], "r²SCAN+rVV10": [0.2, 2.5, 4.2], "optB88-vdW": [4.8, 6.3, 7.4], "RPBE": [2.8, 4.7, 6.0], "range": [4.6, 3.8, 3.2], "range_without_RPBE": [4.6, 3.8, 3.2]}}}, "in_rev-vdW-DF2": {"apart": {"CHCHCHCCH*": "C to 1 Ir and 1 Si (×2); C to 2 Ir", "CHCHCH*": "C to 1 Si; C to 1 Ir and 1 Si", "CHC*": "C to 2 Ir and 1 Si; C to 1 Ir and 1 Si"}, "along_the_path": {"before": {"eV_against_the_top_on_the_structures_mesh": -1.28, "parting_C3–C4_Å": 1.46, "bonded": "C to 2 Ir; C to 1 Ir and 1 Si (×2)"}, "top": {"eV_against_the_top_on_the_structures_mesh": 0.0, "parting_C3–C4_Å": 2.15, "bonded": "C to 1 Ir; C to 1 Ir and 1 Si (×2); C to 1 Si"}, "after": {"eV_against_the_top_on_the_structures_mesh": -0.25, "parting_C3–C4_Å": 2.88, "bonded": "C to 1 Ir; C to 2 Ir; C to 1 Si; C to 1 Ir and 1 Si"}}, "at_the_top": {"bonds_to_the_slab_Å": {"C1–Ir(s)": [2.14], "C3–Ir(s)": [1.99], "C3–Si(s)": [2.37], "C4–Si(s)": [1.88], "C8–Si(s)": [1.91], "C8–Ir(s)": [2.16]}, "own_bonds_Å": {"C1–H2": 1.08, "C1–C3": 1.29, "C4–H5": 1.09, "C4–C6": 1.38, "C6–H7": 1.1, "C6–C8": 1.44, "C8–H9": 1.1}, "bader_charge_e": -1.68, "bader_charges_e": {"C1": -0.18, "H2": 0.1, "C3": -0.32, "C4": -0.68, "H5": 0.04, "C6": -0.0, "H7": 0.04, "C8": -0.73, "H9": 0.05}, "work_function_eV": {"clean": 4.95, "with_it": 4.54}, "d_band_centre_of_the_bonded_atoms_when_clean_eV": -2.12, "largest_move_of_a_slab_atom_Å": 0.31, "wavenumbers_cm-1": "348i 128 186 241 306 329 394 451 474 492 565 634 713 760 831 889 927 1006 1095 1203 1291 1432 1619 2981 3007 3074 3177", "structure_Å": "C1 0.00 0.00 1.50; H2 0.08 -0.54 2.44; C3 -0.76 0.89 0.96; C4 -2.64 1.04 1.98; H5 -2.51 0.35 2.82; C6 -2.78 2.39 2.24; H7 -2.71 2.76 3.27; C8 -2.98 3.40 1.22; H9 -3.49 4.30 1.57; Ir(s) 1.15 -0.20 -0.30; Ir(s) -0.91 1.73 -0.84; Si(s) -2.98 0.51 0.22; Ir(s) -3.65 2.68 -0.71; Si(s) -1.56 3.92 0.06"}}, "run_times": ["a search for a fragment's poses with the learned potential PET-MAD (105 atoms): 748 s on 16 vCPUs (Intel Xeon).", "a search for a step's saddles with the learned potential PET-MAD (105 atoms): 783 s on 16 vCPUs (AMD EPYC).", "rev-vdW-DF2 search for a saddle and its ends in our DFT code, with the learned potential PET-MAD choosing the steps, 2 runs (105 atoms): 963 to 2,362 s each on 16 vCPUs (Intel Xeon).", "rev-vdW-DF2 relaxation of a slab in our DFT code (96 atoms): 55 s on 16 vCPUs (AMD EPYC).", "rev-vdW-DF2 single point on a slab in our DFT code, with a search for lower electronic states, 3 runs (96 to 105 atoms): 29 to 266 s each on 16 vCPUs (AMD EPYC).", "r²SCAN+rVV10 single point on a slab in our DFT code, with a search for lower electronic states, 2 runs (96 to 105 atoms): 116 to 221 s each on 16 vCPUs (AMD EPYC, Intel Xeon).", "optB88-vdW single point on a slab in our DFT code, with a search for lower electronic states, 2 runs (96 to 105 atoms): 31 to 95 s each on 16 vCPUs (AMD EPYC, Intel Xeon).", "RPBE single point on a slab in our DFT code, with a search for lower electronic states, 2 runs (96 to 105 atoms): 21 to 45 s each on 16 vCPUs (AMD EPYC, Intel Xeon).", "searches for saddles and their ends with a learned potential, and not DFT (105 atoms): 26 s on one shared H100.", "rev-vdW-DF2 force constants of an adsorbate by finite differences in our DFT code, 2 runs (105 atoms): 576 to 815 s each on 16 vCPUs (AMD EPYC)."]}